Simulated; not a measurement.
{"formula": "MgZr2Sn", "space_group": "I4/mmm", "property": "orbital make-up of the electronic states", "method": {"name": "r²SCAN, with Löwdin's projections of the states", "program": "our DFT code", "known_error": "In our tests on 61 crystals, our DFT code and VASP agreed within 0.05 eV on a centre and 1 point on a share nine times in ten, but another choice of orbitals often changes a share by 10 to 60% of itself, and typically moves a centre by 0.1 eV, or by 0.3 for an early metal's d and 0.7 for a metal's p."}, "notes": ["Our DFT code projects the states on free atoms' orbitals, made orthogonal by Löwdin's method, and our own script averages over energy, so counts and shares are approximate.", "A shell's centre is the mean energy of the middle 80% of its filled states, over all its element's atoms, and its marks are the means around their 10% and 90% points. Its count includes its share of the bonds, so a formally empty shell has one too.", "Energies are from the Fermi level, and states are counted down to −17 eV. A shell may have gaps between its marks, so its centre is a mean and needn't be a level. Weight in a distant band can pull a mark far out, and the centre too.", "Densities of states are of both spins, and are converged to about 5%, except beside narrow peaks and in dips. Those at the Fermi level are averaged over about 0.1 eV, so beside a steep edge they take in its tail.", "The rest of the states lies in shells that aren't named, such as most elements' outer s, or in no orbital, as between the atoms. Most metals' empty p shells aren't projected on, so their neighbours' counts and shares take in part of that weight.", "These states are calculated without spin–orbit coupling, which would split Sn 5p."], "structure": {"cell": {"a": 4.363, "c": 9.109}, "sites": [["Mg", "2a", 0, 0, 0], ["Zr", "4d", 0, 0.5, 0.25], ["Sn", "2b", 0, 0, 0.5]], "relaxed_in": "r²SCAN", "starting_structure": "a calculated one from the Alexandria database"}, "values": {"filled_shells": {"Zr 4d": {"electrons_per_atom": 3.3, "centre_eV": -1.41, "lower_mark_eV": -3.9, "upper_mark_eV": -0.3}, "Sn 5s": {"electrons_per_atom": 1.4, "centre_eV": -7.99, "lower_mark_eV": -8.7, "upper_mark_eV": -5.4}, "Sn 5p": {"electrons_per_atom": 3.4, "centre_eV": -2.77, "lower_mark_eV": -4.6, "upper_mark_eV": -0.9}}, "states_at_the_fermi_level_per_eV_per_atom": 0.53, "mean_states_per_eV_per_atom_in_ranges_from_the_fermi_level": {"−1.5 to 0 eV": 0.89, "−0.3 to 0 eV": 0.77, "0 to 0.3 eV": 0.43, "0 to 1.5 eV": 0.54}, "shares_at_the_fermi_level_percent": {"Zr 4d": 84, "Sn 5p": 7, "the rest": 8}, "states_at_the_fermi_level_per_eV_per_atom_of_its_element": {"Zr 4d": 0.88, "Sn 5s": 0.007, "Sn 5p": 0.15}}, "ground_state": {"method": "r²SCAN", "program": "our DFT code", "energy_above_hull_meV_per_atom": 66, "magnetic_order": "none"}, "notes_on_the_results": {"notes": ["Within 1.5 eV of the Fermi level the density of states, per eV and atom and averaged over about 0.1 eV, is highest (1.09) at −0.55 eV. It stays above half of that from −1.83 to −0.03 eV, which reaches beyond those 1.5 eV. Within 1.5 eV of the Fermi level it is lowest (0.38) at +0.30 eV."]}, "run_times": {"this_property": ["Our DFT code, r²SCAN single point with density of states (4 atoms, 9×9×9 k-mesh, 17×17×17 k-mesh for the density of states): 22 s on 4 vCPUs (AMD EPYC)."]}}